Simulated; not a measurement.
{"step": "SiHF3* → SiF3* + H*", "face": "Rh(100)", "about": "Part of a network of reactions for the thermal atomic layer deposition of Rh on itself. The slab was cut from the crystal at rev-vdW-DF2's lattice (a = 3.811 Å), and is 7.6 Å thick, with its lowest 60% of atoms held. In rev-vdW-DF2 its surface energy is 14% above that of the lowest face that was tried, (111). In rev-vdW-DF2's tests of this slab with Cl, CO and an adatom, a finer k-mesh than the energies' moved an energy of adsorption by up to 0.01 eV (0.6%), a wider cell (where the site was the same) by 0.007 eV (0.4%), and more held layers by 0.02 eV (1.1%), where the percentages are of those energies' mean size.", "method": "Plane-wave PAW DFT in our DFT code. rev-vdW-DF2 made the structures and vibrations, from starts that learned potentials proposed, and r²SCAN+rVV10, optB88-vdW and RPBE are single points on those structures. optB88-vdW is close kin to rev-vdW-DF2, so their agreement shows little, and RPBE has no dispersion, so it binds large fragments too weakly. A star marks what is adsorbed. Each fragment is alone in its cell on a clean face, where a film that grows is crowded and rough. Energies are electronic, with no zero-point energy unless they say so. The slab is Rh80, with its lowest 48 atoms held, in a cell of 1.16 nm² by 25 Å, with a dipole correction. Its k-mesh is 2×2 shifted for structures and 3×3 for energies, which are extrapolated from a Gaussian smearing of 0.2 eV. Each energy had a search for lower electronic states. rev-vdW-DF2's also tested for a magnet, and the other methods have spin only where it found one. Wavenumbers are with the slab held still, so by the reduced mass the stretch of a bond to one of its atoms is too low, by up to about half where that atom is much the lighter. Reactants and products are each at their lowest found, and apart, from runs that aren't among those timed here. For a metal complex that any cycle doses, a whole silane, H2, O2, O3 and N2O, that is only among the forms in which it lands from the gas. Free molecules and solids were relaxed in rev-vdW-DF2 too, in cells and meshes of their own, and each method has one cutoff for them and the slab. Atoms count as bonded within 1.22 times the sum of their covalent radii plus 0.1 Å, and hollows of different stacking aren't told apart.", "search": "The learned potential PET-MAD began 18 scans and 40 guesses with the bonds half made, and refined the lowest, which it also tried at 24 other places. Another learned potential climbed from 32 copies of the lowest tops. DFT tried 2 of the lowest paths, and a lower one may exist. Moves between sites and conformers are taken to be faster than the step. One calculator jumped between all these structures, which is the likely cause of any warning on its trajectory's energy.", "known_errors": ["Against 15 barriers of small molecules on Ru, Rh, Ir and NiAl, derived from measurements (three are those of functionals that match molecular beams, one of them RPBE), the mean absolute error was 0.41 eV (46% of the mean size) in rev-vdW-DF2, 0.50 (55%) in r²SCAN+rVV10, 0.35 (39%) in optB88-vdW and 0.16 (18%) in RPBE. On average rev-vdW-DF2 put the 7 from the gas 0.56 eV (77%) too low, the 5 splittings on the surface 0.29 eV (31%) too low and the 3 recombinations 0.28 eV (22%) too high. In rev-vdW-DF2, 29 differences between them of over 0.2 eV (0.87 on average) were 58% off, and 86% had the right sign. So rev-vdW-DF2 missed our pass mark (0.2 eV and 25%, with differences under 50% off and 85% right in sign). RPBE met it. Trends between faces are barely tested. No measured case had a halogen, a precursor or a large ligand, or was on Mo or a silicide.", "A random 162 steps were searched again on PET-MAD alone, about three times as hard and from another seed. In rev-vdW-DF2 its top was over 0.1 eV lower (about 14% of a typical barrier) in 24, and that much higher in 11. Only 10 of the lower ones were converged saddles that lead to the products, and those were at most 0.5 eV lower.", "As a test of the program alone, VASP made r²SCAN+rVV10 single points on the same structures for 1099 steps of smaller fragments without spin. Its barriers differed from our DFT code's by a mean 0.004 eV (0.6% of their mean size), and by at most 0.03."], "outcome": "In DFT a rough band between a minimum of the reactants and one of the products showed no saddle above both, so the top is the highest minimum on it.", "top_above_the_reactants_eV": {"rev-vdW-DF2": 0.05, "r²SCAN+rVV10": 0.09, "optB88-vdW": 0.06, "RPBE": -0.04, "range": "0.13 eV, of values near zero (0.04 eV without RPBE)"}, "top_above_the_free_molecule_eV": {"rev-vdW-DF2": -0.16, "r²SCAN+rVV10": -0.24, "optB88-vdW": -0.23, "RPBE": 0.09, "range": "0.33 eV, 183% of their mean size (0.08 eV without RPBE)", "signs": "differ, but only by RPBE's"}, "reaction_energy_eV": {"rev-vdW-DF2": -1.4, "r²SCAN+rVV10": -1.64, "optB88-vdW": -1.3, "RPBE": -1.08, "range": "0.56 eV, 41% of their mean size (0.34 eV without RPBE)", "signs": "agree"}, "rates": {"about": "By transition-state theory, at kT/h over the highest in free energy of the top and the two sides, with no tunnelling, diffusion or count of equivalent paths. Where two fragments meet, a constant is per site, and is to be multiplied by both coverages. The adsorbate's atoms vibrate harmonically on a rigid slab, with imaginary modes and those under 50 cm⁻¹ raised to that, which understates the entropy of what is loosely bound.", "°C": [200, 300, 400], "forward": {"rev-vdW-DF2_zero_point_change_to_the_top_eV": 0.0, "rev-vdW-DF2_prefactor_over_the_top_at_300_°C_per_s": "1.2e+13", "log10_rate_constant_per_s": {"rev-vdW-DF2": [12.4, 12.6, 12.7], "r²SCAN+rVV10": [12.0, 12.2, 12.4], "optB88-vdW": [12.3, 12.5, 12.7], "RPBE": [13.0, 13.1, 13.1], "range": [1.0, 0.9, 0.7], "range_without_RPBE": [0.4, 0.4, 0.3]}}, "backward": {"rev-vdW-DF2_zero_point_change_to_the_top_eV": 0.08, "rev-vdW-DF2_prefactor_over_the_top_at_300_°C_per_s": "1.1e+14", "log10_rate_constant_per_s": {"rev-vdW-DF2": [-2.3, 0.6, 2.7], "r²SCAN+rVV10": [-5.3, -1.8, 0.6], "optB88-vdW": [-1.4, 1.4, 3.3], "RPBE": [1.7, 3.9, 5.5], "range": [7.0, 5.7, 4.9], "range_without_RPBE": [3.9, 3.2, 2.7]}}, "from_the_gas": {"about": "Of an ideal gas that is trapped at every collision, and then either leaves or takes this step, on 15 sites a nm².", "collisions_per_site_and_s_at_10_Pa": [8700.0, 7900.0, 7300.0], "log10_chance_per_collision": {"rev-vdW-DF2": [-1.0, -1.0, -1.0], "r²SCAN+rVV10": [-0.3, -0.4, -0.5], "optB88-vdW": [-0.4, -0.5, -0.5], "RPBE": [-4.0, -3.5, -3.0], "range": [3.7, 3.1, 2.5], "range_without_RPBE": [0.7, 0.6, 0.5]}}}, "in_rev-vdW-DF2": {"apart": {"SiHF3*": "no bond to the slab", "SiF3*": "Si to 1 Rh", "H*": "H to 2 Rh"}, "along_the_path": {"before": {"eV_against_the_top_on_the_structures_mesh": 0.0, "parting_Si2–H3_Å": 1.47, "bonded": "no bond to the slab"}, "top": {"eV_against_the_top_on_the_structures_mesh": 0.0, "parting_Si2–H3_Å": 1.47, "bonded": "no bond to the slab"}, "after": {"eV_against_the_top_on_the_structures_mesh": -1.39, "parting_Si2–H3_Å": 2.84, "bonded": "Si to 1 Rh; H to 1 Rh"}}, "at_the_top": {"bonds_to_the_slab_Å": "none, and the nearest contact is 3.65 Å", "own_bonds_Å": {"F1–Si2": 1.58, "Si2–H3": 1.47, "Si2–F4": 1.59, "Si2–F5": 1.59}, "bader_charge_e": -0.05, "bader_charges_e": {"F1": -0.84, "Si2": 3.15, "H3": -0.64, "F4": -0.86, "F5": -0.86}, "work_function_eV": {"clean": 5.37, "with_it": 5.02}, "largest_move_of_a_slab_atom_Å": 0.0, "wavenumbers_cm-1": "5i 3i 12 16 36 40 282 288 394 806 807 810 940 951 2295", "structure_Å": "F1 0.00 0.00 4.71; Si2 -0.04 -1.45 4.08; H3 -0.05 -2.48 5.14; F4 -1.35 -1.57 3.19; F5 1.22 -1.63 3.15"}}, "notes": ["SiHF3* is taken as it lands from the gas, with no full bond from its Si to the slab. A form with one may be much lower, and may be the one in which it lands on another face.", "Another path has a saddle in rev-vdW-DF2, at +0.66 eV from this top.", "In RPBE the reactant lies above the free molecule at this structure, so that method's rates here mean little.", "In RPBE the top lies below the reactants or the products, so the barrier is only the rise to the higher of those."], "doubts": ["Some of these results are doubtful; see the notes after them."], "notes_on_the_results": {"doubts": ["On PET-MAD the molecule broke as it landed in 85 of 112 tries, so it probably also has a faster way to split than this one."]}, "run_times": ["a search for a fragment's poses with the learned potential PET-MAD (85 atoms): 728 s on 16 vCPUs (Intel Xeon).", "a search for a step's saddles with the learned potential PET-MAD (85 atoms): 3,896 s on 16 vCPUs (Intel Xeon).", "rev-vdW-DF2 search for a saddle and its ends in our DFT code, with the learned potential PET-MAD choosing the steps, 2 runs (85 atoms): 170 to 7,958 s each on 16 vCPUs (AMD EPYC, Intel Xeon).", "rev-vdW-DF2 relaxation of a slab in our DFT code (80 atoms): 67 s on 16 vCPUs (Intel Xeon).", "rev-vdW-DF2 single point on a slab in our DFT code, with a search for lower electronic states, 3 runs (80 to 85 atoms): 36 to 869 s each on 16 vCPUs (AMD EPYC, Intel Xeon).", "r²SCAN+rVV10 single point on a slab in our DFT code, with a search for lower electronic states, 2 runs (80 to 85 atoms): 157 to 231 s each on 16 vCPUs (AMD EPYC).", "optB88-vdW single point on a slab in our DFT code, with a search for lower electronic states, 2 runs (80 to 85 atoms): 129 to 147 s each on 16 vCPUs (Intel Xeon).", "RPBE single point on a slab in our DFT code, with a search for lower electronic states, 2 runs (80 to 85 atoms): 144 to 153 s each on 16 vCPUs (Intel Xeon).", "searches for saddles and their ends with a learned potential, and not DFT (85 atoms): 24 s on one shared H100.", "rev-vdW-DF2 force constants of an adsorbate by finite differences in our DFT code (85 atoms): 2,157 s on 16 vCPUs (Intel Xeon)."]}